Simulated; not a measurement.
{"subject": "AlSb with Te on 3.12% of the Sb sites (5.4×10²⁰ cm⁻³)", "series": ["Dopants on 3.12% of the Sb sites of AlSb (5.4×10²⁰ cm⁻³)", "Te on Sb in AlSb"], "host": {"name": "AlSb", "space_group": "F-43m", "conventional_vectors_ang": {"a": [6.158, 0.0, 0.0], "b": [0.0, 0.0, 6.158], "c": [0.0, -6.158, 0.0]}, "about": "Its lattice was relaxed beforehand in our DFT code, with r²SCAN+rVV10.", "conduction_edge_at": "0.88 of the way from Γ to X", "valence_edge_at": "Γ"}, "cell": {"about": "One neutral dopant in a periodic cell with the undoped lattice, so the dopants form an ordered array, all of them substitutional, with no pairs, clusters or compensating defects. It doesn't show whether so much can be dissolved, or how much of it would be active in a real sample. In particular, one neutral dopant can't form a negative DX centre by taking another's electron.", "formula": "Al32Sb31Te", "nearest_dopants_apart_ang": 12.3, "vectors_ang": [[12.316, 0.0, 0.0], [0.0, 12.316, 0.0], [0.0, 0.0, 12.316]]}, "structure": {"method": "r²SCAN in VASP 6.6.1 (our patched build), on a k-mesh of 3×3×3, through Γ, with our own optimiser. PBEsol first relaxed 6 starts with no symmetry in a cell of 64 atoms: the dopant on its site, with its neighbours moved out or in, with a bond broken in either of two ways, and shaken. r²SCAN then relaxed the lowest few there, each with the symmetry that it nearly had, and the best once more with no symmetry and a bond stretched. A form with less symmetry is taken only if it's lower by about 0.03 eV. In r²SCAN, a dopant whose valence differs from the replaced atom's began with a moment, and unless one is given lost it, or was lower without it. A hybrid's own relaxation, which wasn't run, might trap a carrier that this leaves free.", "site": "Sb site, beside 4 Al", "point_group": "-43m", "keeps_the_site's_symmetry": true, "dopant's_move_ang": 0.0, "bonds_ang": ["Al 2.756", "Al 2.756", "Al 2.756", "Al 2.756"], "the_replaced_atom's_bonds_ang": ["Al 2.667", "Al 2.667", "Al 2.667", "Al 2.667"], "atoms_near_the_dopant_ang": ["Te 0.000 0.000 0.000", "Al -1.591 1.591 1.591", "Al -1.591 -1.591 -1.591", "Al 1.591 1.591 -1.591", "Al 1.591 -1.591 1.591"]}, "lattice_strain": {"method": "r²SCAN in VASP 6.6.1 (our patched build): the doped cell's stress, less the undoped cell's and corrected for the plane waves' cutoff and the forces left on its atoms, over the host's stiffness. This is the strain that would free the cell, to first order, averaged over the dopant's orientations. It includes the free carriers' own effect. The bands below are at the undoped lattice, and the gap's further change is the undoped host's under this strain, in r²SCAN.", "known_error": "Against measured lattices, for 17 dopants in Si, Ge, diamond, GaAs, GaSb and two oxides, the median error in the strain over the dopants' density was 0.25 Å³, or 9%, with every sign right, which passed our check. In those oxides, Nb's in SrTiO₃ was 1% too large, and Sn's in In₂O₃ 37% too small. It has no layered host. ", "mean_linear_strain_percent": -0.009, "linear_strain_over_the_dopants'_density_ang3": -0.18, "gap's_further_change_eV": 0.0}, "bands": {"method": "Each method is a self-consistent run in VASP 6.6.1 (our patched build) on the structure above, with a Gaussian smearing of 0.08 eV and no spin–orbit coupling. Our own script unfolds its orbitals by projecting them on the host's Bloch states. A doped cell's band edge is where most of the weight of the host's edge state has gone, so the dopant's own states may lie in the gap beyond it. Where the dopant splits degenerate states, an edge or valley is the mean of those that fold onto one k-point of the cell. Changes are from the same cell with no dopant, and an edge's own shift is against the mean potential at the cores of the host's atoms beyond the dopant's neighbours. A share on an atom is that of the weight within all the atoms' spheres. Carriers count as free where over half of their orbital (or 35%, if that gives a whole number of them) lies on the host's few states nearest the edge, or nearly all on its nearest dozen, and the edge itself holds some. Two filled orbitals that share one such state evenly count as one. The plane waves reach 330 eV, with the PAW files Al_GW, Sb_GW and Te_GW. The undoped host's Fermi surface for that many carriers comes from fine k-meshes of its primitive cell, in the same method, at 0 K, and gives the rigid bands' values. The unfolded band's shift and slope at 4 pairs of k-points then give the values with the dopant, and those with the same carriers in a uniform background in its place. Those points lie away from the array's Bragg planes, on HSE06's surface for the nearest of 0.5, 1, 2 or 3 carriers in the cell. An ordered array also slows an orbital just by mixing in the host's states that it folds nearby, as a random alloy wouldn't. So the slope is divided by that which the same mixture of up to 14 of the nearest would have in the rigid bands. The Fermi level and the edges keep the array's repulsion between those states, except among nearly level ones, whose mean is taken. The optical mass is ne²/ε₀ωp², with ωp unscreened, so a measured plasma edge lies lower by about √ε∞. It has no enhancement by phonons. None of these functionals has the carriers' dynamical screening, which narrows a real doped crystal's gap, and only the hybrid has part of their exchange. The array folds host states near the conduction edge onto each other, and the dopant's self-consistent potential mixes them. The scattering potential is the root-mean-square matrix element between those that first become nearly level, about 0.02 eV from the edge and 1.02 Å⁻¹ apart, times the cell's volume. Where a second band is nearly level at the same wavevector, the mean includes the element with it too, which may be zero by symmetry. In the Born approximation the rate of scattering between them goes as its square. It isn't a mobility, and says nothing of scattering between other states. It's left out where the dopant mixes them strongly with further levels.", "known_error": "The masses missed our check against measured plasma energies: for 10 pairs of host and dopant, HSE06's median error was 32%, and the meta-GGAs' 19 to 34%. In HSE06, Mo in In₂O₃ got no mass, and counts as a miss. P in Ge was within 1%, Sn in In₂O₃ about 10% too light, C in GaAs 45% too heavy, and Nb in SrTiO₃ 65% too light. Two labs' masses for Al in ZnO themselves differ by a factor of 1.8. The rise of the absorption edge, or of the Fermi level over the valence edge, missed our check: for 10 donors in oxides and GaN, HSE06's was always above the measured one, by a median of 0.24 eV, or 82%, and the meta-GGAs' by 0.23 to 0.29 eV. It had the right order in 39 of the 41 pairs of one lab's samples that differ by over 0.05 eV. The gap's narrowing by carriers missed our check: for Si in β-Ga₂O₃ and Zn in GaAs, HSE06 gave only about 12% of that inferred from measurements, and the meta-GGAs about 5%. In our tests on F in ZnO and Al in Si, a cutoff of 620 eV with finer grids moved the meta-GGAs' change of gap, Fermi level and mass by at most 1%. For Al in 54 atoms of Si, a finer k-mesh moved HSE06's by 3%, 1% and under 1%. The array's shape matters. For 147 dopants in two shapes of cell, scaled to one concentration, r²SCAN's change of gap differed by a median of 0.012 eV (28% of it), and for one in ten by over 0.04 eV, or more than its own size. Between two shapes of cell, for 120 donors and acceptors in r²SCAN, the dopant's effect on the Fermi level differed by a median of 0.006 eV (2% of its depth), and for one in ten by over 0.04 eV (9%). Its effect on the mass differed by under 4% of the mass for nine in ten. ", "HSE06, a screened hybrid": {"k_mesh": "2×2×2, shifted off Γ", "spin": "It was run without spin.", "outcome": "Each dopant gives 1 free electron to the host's conduction band, or 5.4×10²⁰ cm⁻³.", "undoped_gap_eV": 1.739, "gap_change_eV": -0.008, "conduction_edge": {"shift_eV": -0.062, "weight_kept_percent": 93, "on_the_dopant_percent": 4.4}, "valence_edge": {"shift_eV": -0.054, "weight_kept_percent": 99, "on_the_dopant_percent": 1.4}, "next_valleys": [{"band": "conduction", "at": "L", "from_the_edge_when_undoped_eV": 0.191, "change_eV": 0.015}, {"band": "conduction", "at": "Γ", "from_the_edge_when_undoped_eV": 0.527, "change_eV": -0.014}], "free_electrons": {"with_the_dopant": {"fermi_level_above_the_conduction_edge_eV": 0.19, "fermi_level_above_the_valence_edge_eV": 1.92, "optical_mass_in_electron_masses": 0.405, "unscreened_plasma_energy_eV": 1.35}, "undoped_in_a_uniform_background": {"gap_change_eV": -0.023, "fermi_level_above_the_conduction_edge_eV": 0.188, "optical_mass_in_electron_masses": 0.399, "unscreened_plasma_energy_eV": 1.36}, "undoped_with_rigid_bands": {"fermi_level_above_the_conduction_edge_eV": 0.184, "optical_mass_in_electron_masses": 0.402, "unscreened_plasma_energy_eV": 1.35, "states_at_the_fermi_level_per_eV_cm3": 4.6e+21}}, "band_at_the_fermi_surface": {"slope_over_the_undoped_band's": 0.99, "at_each_pair_of_k_points": [1.02, 0.99, 0.99, 0.99], "with_only_the_seven_nearest_put_down_to_the_array": 0.99, "with_the_array's_own_slowing": 0.94, "weight_kept_percent": 92, "on_the_dopant_percent": 3.9, "mostly_in_its_shell": "s", "on_the_replaced_atom_when_undoped_percent": 1.7}}, "r²SCAN, a meta-GGA": {"k_mesh": "6×6×6, shifted off Γ", "spin": "It was run without spin.", "outcome": "Each dopant gives 1 free electron to the host's conduction band, or 5.4×10²⁰ cm⁻³.", "undoped_gap_eV": 1.469, "gap_change_eV": 0.002, "conduction_edge": {"shift_eV": -0.052, "weight_kept_percent": 94, "on_the_dopant_percent": 4.3}, "valence_edge": {"shift_eV": -0.055, "weight_kept_percent": 99, "on_the_dopant_percent": 1.4}, "next_valleys": [{"band": "conduction", "at": "L", "from_the_edge_when_undoped_eV": 0.229, "change_eV": 0.004}, {"band": "conduction", "at": "Γ", "from_the_edge_when_undoped_eV": 0.626, "change_eV": -0.024}], "free_electrons": {"with_the_dopant": {"fermi_level_above_the_conduction_edge_eV": 0.181, "fermi_level_above_the_valence_edge_eV": 1.652, "optical_mass_in_electron_masses": 0.418, "unscreened_plasma_energy_eV": 1.33}, "undoped_in_a_uniform_background": {"gap_change_eV": -0.008, "fermi_level_above_the_conduction_edge_eV": 0.181, "optical_mass_in_electron_masses": 0.409, "unscreened_plasma_energy_eV": 1.34}, "undoped_with_rigid_bands": {"fermi_level_above_the_conduction_edge_eV": 0.18, "optical_mass_in_electron_masses": 0.41, "unscreened_plasma_energy_eV": 1.34, "states_at_the_fermi_level_per_eV_cm3": 4.7e+21}, "rigid_bands'_change_with_spin_orbit_coupling": {"fermi_level's_depth_eV": -0.002, "optical_mass_percent": 1}}, "band_at_the_fermi_surface": {"slope_over_the_undoped_band's": 0.98, "at_each_pair_of_k_points": [1.01, 0.97, 0.97, 0.98], "with_only_the_seven_nearest_put_down_to_the_array": 0.98, "with_the_array's_own_slowing": 0.93, "weight_kept_percent": 92, "on_the_dopant_percent": 4.0, "mostly_in_its_shell": "s", "on_the_replaced_atom_when_undoped_percent": 1.7}}, "TASK, a meta-GGA made for band gaps": {"k_mesh": "6×6×6, shifted off Γ", "spin": "It was run without spin.", "outcome": "Each dopant gives 1 free electron to the host's conduction band, or 5.4×10²⁰ cm⁻³.", "undoped_gap_eV": 2.083, "gap_change_eV": -0.025, "conduction_edge": {"shift_eV": -0.083, "weight_kept_percent": 92, "on_the_dopant_percent": 4.3}, "valence_edge": {"shift_eV": -0.057, "weight_kept_percent": 99, "on_the_dopant_percent": 1.2}, "next_valleys": [{"band": "conduction", "at": "L", "from_the_edge_when_undoped_eV": 0.373, "change_eV": 0.014}, {"band": "conduction", "at": "Γ", "from_the_edge_when_undoped_eV": 0.956, "change_eV": -0.025}], "free_electrons": {"with_the_dopant": {"fermi_level_above_the_conduction_edge_eV": 0.195, "fermi_level_above_the_valence_edge_eV": 2.252, "optical_mass_in_electron_masses": 0.405, "unscreened_plasma_energy_eV": 1.35}, "undoped_in_a_uniform_background": {"gap_change_eV": -0.038, "fermi_level_above_the_conduction_edge_eV": 0.193, "optical_mass_in_electron_masses": 0.397, "unscreened_plasma_energy_eV": 1.36}, "undoped_with_rigid_bands": {"fermi_level_above_the_conduction_edge_eV": 0.186, "optical_mass_in_electron_masses": 0.401, "unscreened_plasma_energy_eV": 1.36, "states_at_the_fermi_level_per_eV_cm3": 4.4e+21}}, "band_at_the_fermi_surface": {"slope_over_the_undoped_band's": 0.99, "at_each_pair_of_k_points": [1.03, 0.98, 0.98, 0.98], "with_only_the_seven_nearest_put_down_to_the_array": 0.99, "with_the_array's_own_slowing": 0.94, "weight_kept_percent": 91, "on_the_dopant_percent": 4.1, "mostly_in_its_shell": "s", "on_the_replaced_atom_when_undoped_percent": 1.8}, "scattering_potential_for_electrons_eV_ang3": 77.0}, "LAK, a meta-GGA made for gaps and bonding": {"k_mesh": "6×6×6, shifted off Γ", "spin": "It was run without spin.", "outcome": "Each dopant gives 1 free electron to the host's conduction band, or 5.4×10²⁰ cm⁻³.", "undoped_gap_eV": 1.645, "gap_change_eV": 0.004, "conduction_edge": {"shift_eV": -0.052, "weight_kept_percent": 94, "on_the_dopant_percent": 4.5}, "valence_edge": {"shift_eV": -0.057, "weight_kept_percent": 99, "on_the_dopant_percent": 1.3}, "next_valleys": [{"band": "conduction", "at": "L", "from_the_edge_when_undoped_eV": 0.216, "change_eV": 0.005}, {"band": "conduction", "at": "Γ", "from_the_edge_when_undoped_eV": 0.706, "change_eV": -0.032}], "free_electrons": {"with_the_dopant": {"fermi_level_above_the_conduction_edge_eV": 0.173, "fermi_level_above_the_valence_edge_eV": 1.822, "optical_mass_in_electron_masses": 0.425, "unscreened_plasma_energy_eV": 1.32}, "undoped_in_a_uniform_background": {"gap_change_eV": -0.001, "fermi_level_above_the_conduction_edge_eV": 0.173, "optical_mass_in_electron_masses": 0.413, "unscreened_plasma_energy_eV": 1.34}, "undoped_with_rigid_bands": {"fermi_level_above_the_conduction_edge_eV": 0.173, "optical_mass_in_electron_masses": 0.412, "unscreened_plasma_energy_eV": 1.34, "states_at_the_fermi_level_per_eV_cm3": 4.9e+21}}, "band_at_the_fermi_surface": {"slope_over_the_undoped_band's": 0.97, "at_each_pair_of_k_points": [1.0, 0.95, 0.96, 0.97], "with_only_the_seven_nearest_put_down_to_the_array": 0.97, "with_the_array's_own_slowing": 0.93, "weight_kept_percent": 92, "on_the_dopant_percent": 4.3, "mostly_in_its_shell": "s", "on_the_replaced_atom_when_undoped_percent": 1.8}}, "agreement": "The methods agree on the number of free carriers. At the undoped lattice the gap changes by no more than 0.01 eV in HSE06, r²SCAN and LAK, and narrows in TASK. Against the rigid bands', the optical mass changes by no more than 8% in HSE06, r²SCAN, TASK and LAK."}, "run_times": ["PBEsol relaxation of a doped cell in VASP, 6 runs (64 atoms): 208 to 390 s each on 8 vCPUs (AMD EPYC, Intel Xeon).", "r²SCAN relaxation of a doped cell in VASP (64 atoms): 868 s on 16 vCPUs (Intel Xeon).", "r²SCAN relaxation of a doped cell in VASP (64 atoms): 767 s on 32 vCPUs (Intel Xeon).", "r²SCAN bands of the doped cell in VASP (64 atoms): 473 s on 32 vCPUs (AMD EPYC).", "r²SCAN stress of the doped cell in VASP (64 atoms): 1,119 s on 16 vCPUs (Intel Xeon).", "r²SCAN stress of the undoped cell in VASP (64 atoms): 576 s on 16 vCPUs (AMD EPYC).", "r²SCAN bands of the undoped cell in VASP (64 atoms): 369 s on 32 vCPUs (AMD EPYC).", "r²SCAN bands of the undoped cell with carriers in a uniform background in VASP (64 atoms): 530 s on 32 vCPUs (Intel Xeon).", "TASK bands of the doped cell in VASP (64 atoms): 449 s on 32 vCPUs (Intel Xeon).", "TASK bands of the undoped cell in VASP (64 atoms): 410 s on 32 vCPUs (Intel Xeon).", "TASK bands of the undoped cell with carriers in a uniform background in VASP (64 atoms): 457 s on 32 vCPUs (AMD EPYC).", "LAK bands of the doped cell in VASP (64 atoms): 398 s on 32 vCPUs (AMD EPYC).", "LAK bands of the undoped cell in VASP (64 atoms): 332 s on 32 vCPUs (Intel Xeon).", "LAK bands of the undoped cell with carriers in a uniform background in VASP (64 atoms): 383 s on 32 vCPUs (Intel Xeon).", "HSE06 bands of the doped cell in VASP (64 atoms): 2,408 s on 32 vCPUs (Intel Xeon).", "HSE06 bands of the undoped cell in VASP (64 atoms): 1,646 s on 32 vCPUs (AMD EPYC).", "HSE06 bands of the undoped cell with carriers in a uniform background in VASP (64 atoms): 1,684 s on 32 vCPUs (Intel Xeon)."]}